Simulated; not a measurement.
{"formula": "MgFeTeO6", "space_group": "P312", "property": "magnetic ground state among collinear orders", "method": {"name": "r²SCAN+U (U = 2.5 eV on Fe)", "program": "dft", "known_error": "On oxides and halides with a U in our tests, it told rightly whether a magnet has a net moment or is an antiferromagnet in 158 of 184, missed measured ordered moments by 0.3 μB on average, and gave an order to 10 of 11 that really have none. Its competing phases and elements may have used one too. Put on one zero, their energies agreed within 0.13 meV per atom in nine of ten, but about one magnetic run in fifty ended in another state."}, "notes": ["The moments are spins alone, and a site's is that within a sphere whose radius is about 0.4 of its atom's shortest bond.", "The values with spin–orbit coupling rest on a further run, with no atom moved and the spins started along c. All the others leave it out.", "In our tests on oxides, the gap in r²SCAN with a U missed measured ones by 0.5 eV on average, and was about as often too wide as too narrow."], "caution": "Some of these results are doubtful; see the notes after them.", "values": {"magnetic_order": "antiferromagnetic", "kind_of_order_is_decided_in_this_method": true, "net_moment_μB_per_formula_unit": 0.0, "site_moments_μB": {"Fe": [3.36, -3.36], "O": [0.13, -0.13, 0.0]}, "with_spin_orbit": {"sizes_of_spin_moments_μB": {"Fe": 3.36}}, "without_it_on_the_same_k_points": {"sizes_of_spin_moments_μB": {"Fe": 3.36}}, "list_of_orders": [{"order": "the ground state's order (spins opposed in all of the Fe–Fe pairs at 4.54 Å and all at 4.96 Å)", "energy_meV_per_magnetic_atom": -4.1}, {"order": "spins opposed in none of the Fe–Fe pairs at 4.54 Å and half at 4.96 Å", "energy_meV_per_magnetic_atom": -3.5}, {"order": "parallel spins", "energy_meV_per_magnetic_atom": 0}, {"order": "spins opposed in all of the Fe–Fe pairs at 4.54 Å and none at 4.96 Å", "energy_meV_per_magnetic_atom": 0.9}]}, "structure": {"cell": {"a": 5.022, "c": 4.543}, "sites": [["Mg", "1a", 0, 0, 0], ["Fe", "1d", "1/3", "2/3", 0.5], ["Te", "1f", "2/3", "1/3", 0.5], ["O", "6l", -0.0023, 0.3539, 0.7313]], "relaxed_in": "r²SCAN+U (U = 2.5 eV on Fe)", "starting_structure": "a guess, made by putting other elements into a structure that a learned potential had relaxed, and scaling its cell"}, "ground_state": {"method": "r²SCAN+U", "program": "dft", "energy_above_hull_meV_per_atom": 101}, "notes_on_the_results": {"notes": ["By their coarse meshes of k-points, the list's energies can be several meV off.", "Spins are opposed in all of the Fe–Fe pairs at 4.54 Å and in 2/3 at 5.02 Å. The spins form alternating (101) layers, 3.1 Å apart.", "This is the lowest state found from 17 collinear starts. The list's distances and energies, per Fe, are from rougher runs with fewer k-points, on one structure close to the final one. With the two compared states relaxed and with the full k-points, this state lies 4.3 meV per Fe below parallel spins. The list leaves out further states, from +1.3 up.", "In its magnetic order, a distortion strains the crystal by up to 2.6% and shifts atoms by up to 0.07 Å, which is averaged out in the structure that is given. Before that averaging, Fe has 6 O (2 at 1.88, 2 at 1.89 and 2 at 2.05 Å).", "The electrons with a U may settle in several states, and this is the lowest that a search found in this cell."]}}